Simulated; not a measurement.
{"formula": "Pb5MgTi2Nb2O15", "space_group": "Cm", "property": "orbital make-up of the electronic states", "method": {"name": "r²SCAN, with Löwdin's projections of the states", "program": "our DFT code", "known_error": "In our tests on 61 crystals, our DFT code and VASP agreed within 0.05 eV on a centre and 1 point on a share nine times in ten, but another choice of orbitals often changes a share by 10 to 60% of itself, and typically moves a centre by 0.1 eV, or by 0.3 for an early metal's d and 0.7 for a metal's p."}, "notes": ["Our DFT code projects the states on free atoms' orbitals, made orthogonal by Löwdin's method, and our own script averages over energy, so counts and shares are approximate.", "A shell's centre is the mean energy of the middle 80% of its filled states, over all its element's atoms, and its marks are the means around their 10% and 90% points. Its count includes its share of the bonds, so a formally empty shell has one too.", "What a shell has below the lowest energy that is counted, as in the 2s bands of N, O and F, is left out, so its count can be short.", "Energies are from the valence-band top, and states are counted down to −12 eV, or −17 for Pb 6s. A shell may have gaps between its marks, so its centre is a mean and needn't be a level. Weight in a distant band can pull a mark far out, and the centre too.", "The shares of the highest filled and the lowest empty state are means over any states that are degenerate with them. Those within 0.3 eV can differ, since a flatter band nearby can outweigh that state.", "The rest of the states lies in shells that aren't named, such as most elements' outer s, or in no orbital, as between the atoms. Most metals' empty p shells aren't projected on, so their neighbours' counts and shares take in part of that weight.", "These states are calculated without spin–orbit coupling, which would split Pb 6p.", "The remaining notes are on the crystal's structure and ground state.", "The gap in r²SCAN is typically 20 to 30% too narrow, by our tests."], "values": {"filled_shells": {"Pb 6s": {"electrons_per_atom": 1.9, "centre_eV": -5.55, "lower_mark_eV": -7.5, "upper_mark_eV": -0.9}, "Pb 6p": {"electrons_per_atom": 0.9, "centre_eV": -3.34, "lower_mark_eV": -5.0, "upper_mark_eV": -1.2}, "Ti 3d": {"electrons_per_atom": 2.0, "centre_eV": -3.42, "lower_mark_eV": -5.2, "upper_mark_eV": -1.7}, "Nb 4d": {"electrons_per_atom": 2.5, "centre_eV": -4.1, "lower_mark_eV": -6.2, "upper_mark_eV": -2.2}, "O 2p": {"electrons_per_atom": 4.9, "centre_eV": -2.61, "lower_mark_eV": -4.9, "upper_mark_eV": -0.9}}, "shares_within_0.3_eV_of_the_valence_band_top_percent": {"O 2p": 69, "Pb 6s": 24, "Pb 6p": 4, "Ti 3d": 1, "Nb 4d": 1, "the rest": 1}, "shares_within_0.3_eV_of_the_conduction_band_bottom_percent": {"Ti 3d": 71, "Nb 4d": 17, "O 2p": 8, "Pb 6p": 4, "the rest": 1}, "shares_of_the_highest_filled_state_percent": {"O 2p": 70, "Pb 6s": 25, "Pb 6p": 3, "the rest": 1}, "shares_of_the_lowest_empty_state_percent": {"Ti 3d": 68, "Nb 4d": 20, "O 2p": 6, "Pb 6p": 5, "the rest": 1}}, "structure": {"cell": {"a": 10.106, "b": 5.614, "c": 11.961, "beta": 104.12}, "sites": [["Pb", "2a", 0, 0, 0], ["Pb", "2a", 0.1988, 0, 0.6139], ["Pb", "2a", 0.3906, 0, 0.2106], ["Pb", "2a", 0.602, 0, 0.8148], ["Pb", "2a", 0.7947, 0, 0.4061], ["Mg", "2a", 0.7191, 0, 0.1115], ["Ti", "2a", 0.5162, 0, 0.5152], ["Ti", "2a", 0.9167, 0, 0.7051], ["Nb", "2a", 0.1151, 0, 0.3092], ["Nb", "2a", 0.3293, 0, 0.9193], ["O", "2a", 0.1528, 0, 0.8129], ["O", "2a", 0.3488, 0, 0.4218], ["O", "2a", 0.5312, 0, 0.0003], ["O", "2a", 0.7486, 0, 0.6158], ["O", "2a", 0.9408, 0, 0.2185], ["O", "4b", 0.0983, 0.2542, 0.422], ["O", "4b", 0.1981, 0.2395, 0.2271], ["O", "4b", 0.2972, 0.2511, 0.0159], ["O", "4b", 0.4013, 0.255, 0.8141], ["O", "4b", 0.5002, 0.2527, 0.618]], "relaxed_in": "r²SCAN", "starting_structure": "a calculated one from the Materials Project"}, "ground_state": {"method": "r²SCAN", "program": "our DFT code", "energy_above_hull_meV_per_atom": 14, "magnetic_order": "none"}, "run_times": {"this_property": ["Our DFT code, r²SCAN single point with density of states (25 atoms, 75 k-points, 720-point k-mesh for the density of states): 5.3 min on 16 vCPUs (Intel Xeon)."]}}